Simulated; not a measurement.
{"series": "On amorphous SiO₂ with 4.1 F per nm², AlL₃ hands one L to one Si atom, and leaves with one of the surface's halogen atoms", "what_changes": "the ligand L", "about": "These values are gathered from the members' own records, and the series may have further members that aren't given here. A pair of members is compared in the methods that have both. The methods disagree on it if two put it in opposite orders, each by more than any stated margin, and it's otherwise too close to tell if one is within that margin. Signs are counted likewise. A percentage is null where the mean size is within the margin. Agreement between methods doesn't show that they're right.", "quantities": [{"quantity": "the barrier from the lowest earlier minimum on the surface to the saddle, in eV", "methods_and_checks": ["A model of a step in thermal atomic layer etching. Materials and reagents are varied systematically, so this pair needn't be a known or workable etch. A star marks what is bound to the surface. Each gas is the one written molecule, though some would condense or form dimers, as those of Al and Ga do strongly. Plane-wave PAW DFT on slabs in the DFT code, with no zero-point terms. A learned potential proposed the structures, r²SCAN+rVV10 converged them, and any other method is a single point on those. This sort missed our check against the temperatures at which chlorosilanes begin to exchange Cl for F on fluoride powders, which tests only an order. Over 14 cases, the path's highest point over the free reagent in r²SCAN+rVV10 put 16 of 22 like pairs (73%) in the measured order, where the mark was 75% and chance gives 50%. No other reagent or sort of surface was tested. Si(CH₃)₄, which doesn't react, lay above SiCl₄ on 5 of the 5 fluorides that have both values, where the mark was 5 of 6. No single step's measured barrier was found. RPBE has no dispersion term, so can put a state that dispersion binds, as it does a large adsorbed molecule, far too high. The methods' agreement is therefore also counted without it. A value “on a cluster” is a hybrid's on the slab, corrected to the named method on a cluster that is cut from it, and so isn't independent of that hybrid's. A search with twice the effort and another seed led DFT to a highest saddle or a product over 0.1 eV lower in 8 of 28 repeated cases (by up to 1.19 eV), and to another sort of outcome in 3. On bare oxides alone, it found a lower one in 4 of 7. "], "members": [{"member": "CH₃", "note": "F* + Al(CH₃)₃ → CH₃* + AlF(CH₃)₂. Al goes to a terminal F of the same Si atom. It's on the prepared surface, which can rebuild to a lower form. Its own record lists a doubt.", "r²SCAN+rVV10": 0.83, "CCSD(T) on a cluster": 0.99, "HSE06-D3(BJ)": 0.92, "rev-vdW-DF2": 0.87, "RPBE": 0.89, "ωB97M-V": 0.91}, {"member": "Cl", "note": "F* + AlCl₃ → Cl* + AlFCl₂. Al goes to a terminal F of the same Si atom. The Al–F bond is already made at the path's start, and its forming may have a barrier. In r²SCAN+rVV10 this path's own products lie 0.2 eV above the saddle. It's on the prepared surface, which can rebuild to a lower form. Its own record lists a doubt.", "r²SCAN+rVV10": 1.06, "CCSD(T) on a cluster": 1.18, "HSE06-D3(BJ)": 1.11, "rev-vdW-DF2": 0.99, "RPBE": 0.78, "ωB97M-V": 1.1}, {"member": "C₂H₅", "note": "F* + Al(C₂H₅)₃ → C₂H₅* + AlF(C₂H₅)₂. Al goes to a terminal F of the same Si atom. The Al–F bond is already made at the path's start, and its forming may have a barrier. It's on the prepared surface, which can rebuild to a lower form. Its own record lists a doubt.", "r²SCAN+rVV10": 0.88, "CCSD(T) on a cluster": 1.08, "HSE06-D3(BJ)": 0.96, "rev-vdW-DF2": 0.86, "RPBE": 0.84, "ωB97M-V": 0.95}], "agreement": {"margin": 0.03, "all methods but CCSD(T) on a cluster and RPBE": {"on_each_member's_sign": {"agree": 3, "disagree": 0}, "on_each_pair's_order": {"agree": 2, "disagree": 0, "too_close_to_tell": 1}}, "all methods": {"on_each_member's_sign": {"agree": 3, "disagree": 0}, "on_each_pair's_order": {"agree": 0, "disagree": 3}}, "HSE06-D3(BJ) against r²SCAN+rVV10": {"on_each_member's_sign": {"agree": 3, "disagree": 0}, "on_each_pair's_order": {"agree": 3, "disagree": 0}, "mean_difference": 0.0733, "mean_absolute_difference_as_percent_of_the_mean_size": 7.9, "mean_absolute_difference_in_changes_between_members_as_percent_of_their_mean_size": 17.4}, "rev-vdW-DF2 against r²SCAN+rVV10": {"on_each_member's_sign": {"agree": 3, "disagree": 0}, "on_each_pair's_order": {"agree": 2, "disagree": 0, "too_close_to_tell": 1}, "mean_difference": -0.0167, "mean_absolute_difference_as_percent_of_the_mean_size": 4.7, "mean_absolute_difference_in_changes_between_members_as_percent_of_their_mean_size": 47.8}, "ωB97M-V against r²SCAN+rVV10": {"on_each_member's_sign": {"agree": 3, "disagree": 0}, "on_each_pair's_order": {"agree": 3, "disagree": 0}, "mean_difference": 0.0633, "mean_absolute_difference_as_percent_of_the_mean_size": 6.9, "mean_absolute_difference_in_changes_between_members_as_percent_of_their_mean_size": 17.4}, "CCSD(T) on a cluster against r²SCAN+rVV10": {"on_each_member's_sign": {"agree": 3, "disagree": 0}, "on_each_pair's_order": {"agree": 3, "disagree": 0}, "mean_difference": 0.16, "mean_absolute_difference_as_percent_of_the_mean_size": 17.3, "mean_absolute_difference_in_changes_between_members_as_percent_of_their_mean_size": 34.8}, "RPBE against r²SCAN+rVV10": {"on_each_member's_sign": {"agree": 3, "disagree": 0}, "on_each_pair's_order": {"agree": 0, "disagree": 3}, "mean_difference": -0.0867, "mean_absolute_difference_as_percent_of_the_mean_size": 13.7, "mean_absolute_difference_in_changes_between_members_as_percent_of_their_mean_size": 147.8}}}, {"quantity": "the largest rise on the whole way from the reactants to the products, any desorption included, in eV", "methods_and_checks": ["A model of a step in thermal atomic layer etching. Materials and reagents are varied systematically, so this pair needn't be a known or workable etch. A star marks what is bound to the surface. Each gas is the one written molecule, though some would condense or form dimers, as those of Al and Ga do strongly. Plane-wave PAW DFT on slabs in the DFT code, with no zero-point terms. A learned potential proposed the structures, r²SCAN+rVV10 converged them, and any other method is a single point on those. This sort missed our check against the temperatures at which chlorosilanes begin to exchange Cl for F on fluoride powders, which tests only an order. Over 14 cases, the path's highest point over the free reagent in r²SCAN+rVV10 put 16 of 22 like pairs (73%) in the measured order, where the mark was 75% and chance gives 50%. No other reagent or sort of surface was tested. Si(CH₃)₄, which doesn't react, lay above SiCl₄ on 5 of the 5 fluorides that have both values, where the mark was 5 of 6. No single step's measured barrier was found. RPBE has no dispersion term, so can put a state that dispersion binds, as it does a large adsorbed molecule, far too high. The methods' agreement is therefore also counted without it. A value “on a cluster” is a hybrid's on the slab, corrected to the named method on a cluster that is cut from it, and so isn't independent of that hybrid's. A search with twice the effort and another seed led DFT to a highest saddle or a product over 0.1 eV lower in 8 of 28 repeated cases (by up to 1.19 eV), and to another sort of outcome in 3. On bare oxides alone, it found a lower one in 4 of 7. "], "members": [{"member": "CH₃", "note": "F* + Al(CH₃)₃ → CH₃* + AlF(CH₃)₂. Al goes to a terminal F of the same Si atom. It's on the prepared surface, which can rebuild to a lower form. Its own record lists a doubt.", "r²SCAN+rVV10": 0.83, "CCSD(T) on a cluster": 0.99, "HSE06-D3(BJ)": 0.92, "rev-vdW-DF2": 0.87, "RPBE": 1.13, "ωB97M-V": 0.91}, {"member": "Cl", "note": "F* + AlCl₃ → Cl* + AlFCl₂. Al goes to a terminal F of the same Si atom. The Al–F bond is already made at the path's start, and its forming may have a barrier. In r²SCAN+rVV10 this path's own products lie 0.2 eV above the saddle. It's on the prepared surface, which can rebuild to a lower form. Its own record lists a doubt.", "r²SCAN+rVV10": 1.23, "CCSD(T) on a cluster": 1.19, "HSE06-D3(BJ)": 1.25, "rev-vdW-DF2": 0.99, "RPBE": 0.81, "ωB97M-V": 1.22}, {"member": "C₂H₅", "note": "F* + Al(C₂H₅)₃ → C₂H₅* + AlF(C₂H₅)₂. Al goes to a terminal F of the same Si atom. The Al–F bond is already made at the path's start, and its forming may have a barrier. It's on the prepared surface, which can rebuild to a lower form. In r²SCAN+rVV10 it is the leaving molecule's desorption (with any later settling of the surface), after the exchange, from the most strongly bound state that a separate search found, into which no path was calculated. Along the path alone it's 0.88 eV. Its own record lists a doubt.", "r²SCAN+rVV10": 1.09, "HSE06-D3(BJ)": 1.03, "rev-vdW-DF2": 0.86, "RPBE": 1.49, "ωB97M-V": 1.09}], "agreement": {"margin": 0.03, "all methods but CCSD(T) on a cluster and RPBE": {"on_each_member's_sign": {"agree": 3, "disagree": 0}, "on_each_pair's_order": {"agree": 2, "disagree": 0, "too_close_to_tell": 1}}, "all methods": {"on_each_member's_sign": {"agree": 3, "disagree": 0}, "on_each_pair's_order": {"agree": 0, "disagree": 2, "too_close_to_tell": 1}}, "HSE06-D3(BJ) against r²SCAN+rVV10": {"on_each_member's_sign": {"agree": 3, "disagree": 0}, "on_each_pair's_order": {"agree": 3, "disagree": 0}, "mean_difference": 0.0167, "mean_absolute_difference_as_percent_of_the_mean_size": 5.4, "mean_absolute_difference_in_changes_between_members_as_percent_of_their_mean_size": 37.5}, "rev-vdW-DF2 against r²SCAN+rVV10": {"on_each_member's_sign": {"agree": 3, "disagree": 0}, "on_each_pair's_order": {"agree": 2, "disagree": 0, "too_close_to_tell": 1}, "mean_difference": -0.143, "mean_absolute_difference_as_percent_of_the_mean_size": 16.2, "mean_absolute_difference_in_changes_between_members_as_percent_of_their_mean_size": 70.0}, "ωB97M-V against r²SCAN+rVV10": {"on_each_member's_sign": {"agree": 3, "disagree": 0}, "on_each_pair's_order": {"agree": 3, "disagree": 0}, "mean_difference": 0.0233, "mean_absolute_difference_as_percent_of_the_mean_size": 2.9, "mean_absolute_difference_in_changes_between_members_as_percent_of_their_mean_size": 22.5}, "RPBE against r²SCAN+rVV10": {"on_each_member's_sign": {"agree": 3, "disagree": 0}, "on_each_pair's_order": {"agree": 1, "disagree": 2}, "mean_difference": 0.0933, "mean_absolute_difference_as_percent_of_the_mean_size": 35.6, "mean_absolute_difference_in_changes_between_members_as_percent_of_their_mean_size": 205.0}, "CCSD(T) on a cluster against r²SCAN+rVV10": {"on_each_member's_sign": {"agree": 2, "disagree": 0}, "on_each_pair's_order": {"agree": 1, "disagree": 0}, "mean_difference": 0.06, "mean_absolute_difference_as_percent_of_the_mean_size": 9.7, "mean_absolute_difference_in_changes_between_members_as_percent_of_their_mean_size": 50.0}}}, {"quantity": "the saddle's energy from the gas, in eV", "methods_and_checks": ["A model of a step in thermal atomic layer etching. Materials and reagents are varied systematically, so this pair needn't be a known or workable etch. A star marks what is bound to the surface. Each gas is the one written molecule, though some would condense or form dimers, as those of Al and Ga do strongly. Plane-wave PAW DFT on slabs in the DFT code, with no zero-point terms. A learned potential proposed the structures, r²SCAN+rVV10 converged them, and any other method is a single point on those. This sort missed our check against the temperatures at which chlorosilanes begin to exchange Cl for F on fluoride powders, which tests only an order. Over 14 cases, the path's highest point over the free reagent in r²SCAN+rVV10 put 16 of 22 like pairs (73%) in the measured order, where the mark was 75% and chance gives 50%. No other reagent or sort of surface was tested. Si(CH₃)₄, which doesn't react, lay above SiCl₄ on 5 of the 5 fluorides that have both values, where the mark was 5 of 6. No single step's measured barrier was found. RPBE has no dispersion term, so can put a state that dispersion binds, as it does a large adsorbed molecule, far too high. The methods' agreement is therefore also counted without it. A value “on a cluster” is a hybrid's on the slab, corrected to the named method on a cluster that is cut from it, and so isn't independent of that hybrid's. A search with twice the effort and another seed led DFT to a highest saddle or a product over 0.1 eV lower in 8 of 28 repeated cases (by up to 1.19 eV), and to another sort of outcome in 3. On bare oxides alone, it found a lower one in 4 of 7. "], "members": [{"member": "CH₃", "note": "F* + Al(CH₃)₃ → CH₃* + AlF(CH₃)₂. Al goes to a terminal F of the same Si atom. It's on the prepared surface, which can rebuild to a lower form. Its own record lists a doubt.", "r²SCAN+rVV10": 0.2, "CCSD(T) on a cluster": 0.37, "HSE06-D3(BJ)": 0.25, "rev-vdW-DF2": 0.34, "RPBE": 1.13, "ωB97M-V": 0.25}, {"member": "Cl", "note": "F* + AlCl₃ → Cl* + AlFCl₂. Al goes to a terminal F of the same Si atom. The Al–F bond is already made at the path's start, and its forming may have a barrier. In r²SCAN+rVV10 this path's own products lie 0.2 eV above the saddle. It's on the prepared surface, which can rebuild to a lower form. Its own record lists a doubt.", "r²SCAN+rVV10": 0.17, "CCSD(T) on a cluster": 0.33, "HSE06-D3(BJ)": 0.17, "rev-vdW-DF2": 0.28, "RPBE": 0.81, "ωB97M-V": 0.2}, {"member": "C₂H₅", "note": "F* + Al(C₂H₅)₃ → C₂H₅* + AlF(C₂H₅)₂. Al goes to a terminal F of the same Si atom. The Al–F bond is already made at the path's start, and its forming may have a barrier. It's on the prepared surface, which can rebuild to a lower form. Its own record lists a doubt.", "r²SCAN+rVV10": 0.15, "CCSD(T) on a cluster": 0.33, "HSE06-D3(BJ)": 0.18, "rev-vdW-DF2": 0.28, "RPBE": 1.49, "ωB97M-V": 0.18}], "agreement": {"margin": 0.03, "all methods but CCSD(T) on a cluster and RPBE": {"on_each_member's_sign": {"agree": 3, "disagree": 0}, "on_each_pair's_order": {"agree": 1, "disagree": 0, "too_close_to_tell": 2}}, "all methods": {"on_each_member's_sign": {"agree": 3, "disagree": 0}, "on_each_pair's_order": {"agree": 0, "disagree": 1, "too_close_to_tell": 2}}, "HSE06-D3(BJ) against r²SCAN+rVV10": {"on_each_member's_sign": {"agree": 3, "disagree": 0}, "on_each_pair's_order": {"agree": 1, "disagree": 0, "too_close_to_tell": 2}, "mean_difference": 0.0267, "mean_absolute_difference_as_percent_of_the_mean_size": 15.4, "mean_absolute_difference_in_changes_between_members_as_percent_of_their_mean_size": 100.0}, "rev-vdW-DF2 against r²SCAN+rVV10": {"on_each_member's_sign": {"agree": 3, "disagree": 0}, "on_each_pair's_order": {"agree": 1, "disagree": 0, "too_close_to_tell": 2}, "mean_difference": 0.127, "mean_absolute_difference_as_percent_of_the_mean_size": 73.1, "mean_absolute_difference_in_changes_between_members_as_percent_of_their_mean_size": 60.0}, "ωB97M-V against r²SCAN+rVV10": {"on_each_member's_sign": {"agree": 3, "disagree": 0}, "on_each_pair's_order": {"agree": 1, "disagree": 0, "too_close_to_tell": 2}, "mean_difference": 0.0367, "mean_absolute_difference_as_percent_of_the_mean_size": 21.2, "mean_absolute_difference_in_changes_between_members_as_percent_of_their_mean_size": 40.0}, "CCSD(T) on a cluster against r²SCAN+rVV10": {"on_each_member's_sign": {"agree": 3, "disagree": 0}, "on_each_pair's_order": {"agree": 1, "disagree": 0, "too_close_to_tell": 2}, "mean_difference": 0.17, "mean_absolute_difference_as_percent_of_the_mean_size": 98.1, "mean_absolute_difference_in_changes_between_members_as_percent_of_their_mean_size": 40.0}, "RPBE against r²SCAN+rVV10": {"on_each_member's_sign": {"agree": 3, "disagree": 0}, "on_each_pair's_order": {"agree": 0, "disagree": 1, "too_close_to_tell": 2}, "mean_difference": 0.97, "mean_absolute_difference_as_percent_of_the_mean_size": 559.6, "mean_absolute_difference_in_changes_between_members_as_percent_of_their_mean_size": 1400.0}}}, {"quantity": "the adsorption energy, in eV", "methods_and_checks": ["A model of a step in thermal atomic layer etching. Materials and reagents are varied systematically, so this pair needn't be a known or workable etch. A star marks what is bound to the surface. Each gas is the one written molecule, though some would condense or form dimers, as those of Al and Ga do strongly. Plane-wave PAW DFT on slabs in the DFT code, with no zero-point terms. A learned potential proposed the structures, r²SCAN+rVV10 converged them, and any other method is a single point on those. This sort missed our check against the temperatures at which chlorosilanes begin to exchange Cl for F on fluoride powders, which tests only an order. Over 14 cases, the path's highest point over the free reagent in r²SCAN+rVV10 put 16 of 22 like pairs (73%) in the measured order, where the mark was 75% and chance gives 50%. No other reagent or sort of surface was tested. Si(CH₃)₄, which doesn't react, lay above SiCl₄ on 5 of the 5 fluorides that have both values, where the mark was 5 of 6. No single step's measured barrier was found. RPBE has no dispersion term, so can put a state that dispersion binds, as it does a large adsorbed molecule, far too high. The methods' agreement is therefore also counted without it. A value “on a cluster” is a hybrid's on the slab, corrected to the named method on a cluster that is cut from it, and so isn't independent of that hybrid's. A search with twice the effort and another seed led DFT to a highest saddle or a product over 0.1 eV lower in 8 of 28 repeated cases (by up to 1.19 eV), and to another sort of outcome in 3. On bare oxides alone, it found a lower one in 4 of 7. "], "members": [{"member": "CH₃", "note": "F* + Al(CH₃)₃ → CH₃* + AlF(CH₃)₂. It's on the prepared surface, which can rebuild to a lower form. Its own record lists a doubt.", "r²SCAN+rVV10": -0.64, "CCSD(T) on a cluster": -0.62, "HSE06-D3(BJ)": -0.67, "rev-vdW-DF2": -0.53, "RPBE": 0.24, "ωB97M-V": -0.66}, {"member": "Cl", "note": "F* + AlCl₃ → Cl* + AlFCl₂. The gas is bound as an adduct, by its Al to the surface's F. It's on the prepared surface, which can rebuild to a lower form. Its own record lists a doubt.", "r²SCAN+rVV10": -0.89, "CCSD(T) on a cluster": -0.85, "HSE06-D3(BJ)": -0.94, "rev-vdW-DF2": -0.71, "RPBE": 0.03, "ωB97M-V": -0.9}, {"member": "C₂H₅", "note": "F* + Al(C₂H₅)₃ → C₂H₅* + AlF(C₂H₅)₂. The gas is bound as an adduct, by its Al to the surface's F. It's on the prepared surface, which can rebuild to a lower form. Its own record lists a doubt.", "r²SCAN+rVV10": -0.74, "CCSD(T) on a cluster": -0.75, "HSE06-D3(BJ)": -0.77, "rev-vdW-DF2": -0.58, "RPBE": 0.65, "ωB97M-V": -0.78}], "agreement": {"margin": 0.03, "all methods but CCSD(T) on a cluster and RPBE": {"on_each_member's_sign": {"agree": 3, "disagree": 0}, "on_each_pair's_order": {"agree": 3, "disagree": 0}}, "all methods": {"on_each_member's_sign": {"agree": 0, "disagree": 2, "too_close_to_tell": 1}, "on_each_pair's_order": {"agree": 2, "disagree": 1}}, "HSE06-D3(BJ) against r²SCAN+rVV10": {"on_each_member's_sign": {"agree": 3, "disagree": 0}, "on_each_pair's_order": {"agree": 3, "disagree": 0}, "mean_difference": -0.0367, "mean_absolute_difference_as_percent_of_the_mean_size": 4.8, "mean_absolute_difference_in_changes_between_members_as_percent_of_their_mean_size": 8.0}, "rev-vdW-DF2 against r²SCAN+rVV10": {"on_each_member's_sign": {"agree": 3, "disagree": 0}, "on_each_pair's_order": {"agree": 3, "disagree": 0}, "mean_difference": 0.15, "mean_absolute_difference_as_percent_of_the_mean_size": 19.8, "mean_absolute_difference_in_changes_between_members_as_percent_of_their_mean_size": 28.0}, "ωB97M-V against r²SCAN+rVV10": {"on_each_member's_sign": {"agree": 3, "disagree": 0}, "on_each_pair's_order": {"agree": 3, "disagree": 0}, "mean_difference": -0.0233, "mean_absolute_difference_as_percent_of_the_mean_size": 3.1, "mean_absolute_difference_in_changes_between_members_as_percent_of_their_mean_size": 12.0}, "CCSD(T) on a cluster against r²SCAN+rVV10": {"on_each_member's_sign": {"agree": 3, "disagree": 0}, "on_each_pair's_order": {"agree": 3, "disagree": 0}, "mean_difference": 0.0167, "mean_absolute_difference_as_percent_of_the_mean_size": 3.1, "mean_absolute_difference_in_changes_between_members_as_percent_of_their_mean_size": 20.0}, "RPBE against r²SCAN+rVV10": {"on_each_member's_sign": {"agree": 0, "disagree": 2, "too_close_to_tell": 1}, "on_each_pair's_order": {"agree": 2, "disagree": 1}, "mean_difference": 1.06, "mean_absolute_difference_as_percent_of_the_mean_size": 140.5, "mean_absolute_difference_in_changes_between_members_as_percent_of_their_mean_size": 204.0}}}, {"quantity": "the reaction energy, in eV", "methods_and_checks": ["A model of a step in thermal atomic layer etching. Materials and reagents are varied systematically, so this pair needn't be a known or workable etch. A star marks what is bound to the surface. Each gas is the one written molecule, though some would condense or form dimers, as those of Al and Ga do strongly. Plane-wave PAW DFT on slabs in the DFT code, with no zero-point terms. A learned potential proposed the structures, r²SCAN+rVV10 converged them, and any other method is a single point on those. This sort missed our check against the temperatures at which chlorosilanes begin to exchange Cl for F on fluoride powders, which tests only an order. Over 14 cases, the path's highest point over the free reagent in r²SCAN+rVV10 put 16 of 22 like pairs (73%) in the measured order, where the mark was 75% and chance gives 50%. No other reagent or sort of surface was tested. Si(CH₃)₄, which doesn't react, lay above SiCl₄ on 5 of the 5 fluorides that have both values, where the mark was 5 of 6. No single step's measured barrier was found. RPBE has no dispersion term, so can put a state that dispersion binds, as it does a large adsorbed molecule, far too high. The methods' agreement is therefore also counted without it. A value “on a cluster” is a hybrid's on the slab, corrected to the named method on a cluster that is cut from it, and so isn't independent of that hybrid's. A search with twice the effort and another seed led DFT to a highest saddle or a product over 0.1 eV lower in 8 of 28 repeated cases (by up to 1.19 eV), and to another sort of outcome in 3. On bare oxides alone, it found a lower one in 4 of 7. "], "members": [{"member": "CH₃", "note": "F* + Al(CH₃)₃ → CH₃* + AlF(CH₃)₂. It's on the prepared surface, which can rebuild to a lower form. Its own record lists a doubt.", "r²SCAN+rVV10": -0.7, "CCSD(T) on a cluster": -0.69, "HSE06-D3(BJ)": -0.72, "rev-vdW-DF2": -0.77, "RPBE": -0.71, "ωB97M-V": -0.72}, {"member": "Cl", "note": "F* + AlCl₃ → Cl* + AlFCl₂. It's on the prepared surface, which can rebuild to a lower form. Its own record lists a doubt.", "r²SCAN+rVV10": 0.34, "CCSD(T) on a cluster": 0.34, "HSE06-D3(BJ)": 0.31, "rev-vdW-DF2": 0.28, "RPBE": 0.3, "ωB97M-V": 0.32}, {"member": "C₂H₅", "note": "F* + Al(C₂H₅)₃ → C₂H₅* + AlF(C₂H₅)₂. It's on the prepared surface, which can rebuild to a lower form. Its own record lists a doubt.", "r²SCAN+rVV10": -0.78, "CCSD(T) on a cluster": -0.78, "HSE06-D3(BJ)": -0.82, "rev-vdW-DF2": -0.85, "RPBE": -0.75, "ωB97M-V": -0.82}], "agreement": {"margin": 0.03, "all methods but CCSD(T) on a cluster and RPBE": {"on_each_member's_sign": {"agree": 3, "disagree": 0}, "on_each_pair's_order": {"agree": 3, "disagree": 0}}, "all methods": {"on_each_member's_sign": {"agree": 3, "disagree": 0}, "on_each_pair's_order": {"agree": 3, "disagree": 0}}, "HSE06-D3(BJ) against r²SCAN+rVV10": {"on_each_member's_sign": {"agree": 3, "disagree": 0}, "on_each_pair's_order": {"agree": 3, "disagree": 0}, "mean_difference": -0.03, "mean_absolute_difference_as_percent_of_the_mean_size": 4.9, "mean_absolute_difference_in_changes_between_members_as_percent_of_their_mean_size": 1.8}, "rev-vdW-DF2 against r²SCAN+rVV10": {"on_each_member's_sign": {"agree": 3, "disagree": 0}, "on_each_pair's_order": {"agree": 3, "disagree": 0}, "mean_difference": -0.0667, "mean_absolute_difference_as_percent_of_the_mean_size": 11.0, "mean_absolute_difference_in_changes_between_members_as_percent_of_their_mean_size": 0.9}, "ωB97M-V against r²SCAN+rVV10": {"on_each_member's_sign": {"agree": 3, "disagree": 0}, "on_each_pair's_order": {"agree": 3, "disagree": 0}, "mean_difference": -0.0267, "mean_absolute_difference_as_percent_of_the_mean_size": 4.4, "mean_absolute_difference_in_changes_between_members_as_percent_of_their_mean_size": 1.8}, "CCSD(T) on a cluster against r²SCAN+rVV10": {"on_each_member's_sign": {"agree": 3, "disagree": 0}, "on_each_pair's_order": {"agree": 3, "disagree": 0}, "mean_difference": 0.00333, "mean_absolute_difference_as_percent_of_the_mean_size": 0.5, "mean_absolute_difference_in_changes_between_members_as_percent_of_their_mean_size": 0.9}, "RPBE against r²SCAN+rVV10": {"on_each_member's_sign": {"agree": 3, "disagree": 0}, "on_each_pair's_order": {"agree": 3, "disagree": 0}, "mean_difference": -0.00667, "mean_absolute_difference_as_percent_of_the_mean_size": 4.4, "mean_absolute_difference_in_changes_between_members_as_percent_of_their_mean_size": 6.3}}}]}